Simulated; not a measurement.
{"formula": "Cs2AcPuO6", "space_group": "Fm-3m", "property": "orbital make-up of the electronic states", "method": {"name": "r²SCAN+U (U = 1 eV on Pu), with Löwdin's projections of the states", "program": "dft", "known_error": "We haven't tested it with a U on an f shell, and without a U another choice of orbitals often changes a share by 10 to 60% of itself, and typically moves a centre by 0.1 eV, or by 0.3 for an early metal's d and 0.7 for a metal's p."}, "notes": ["The DFT code projects the states on free atoms' orbitals, made orthogonal by Löwdin's method, and our own script averages over energy, so counts and shares are approximate.", "A shell's centre is the mean energy of the middle 80% of its filled states, over all its element's atoms, and its marks are the means around their 10% and 90% points. Its count includes its share of the bonds, so a formally empty shell has one too.", "What a shell has below the lowest energy that is counted, as in the 2s bands of N, O and F, is left out, so its count can be short.", "Energies are from the valence-band top, and states are counted down to −12 eV, or −17 for Cs 5p. A shell may have gaps between its marks, so its centre is a mean and needn't be a level. Weight in a distant band can pull a mark far out, and the centre too.", "The U lowers the filled states of the shell that it acts on and raises the empty ones, so these figures depend on its size.", "In reality the 5f states of Pu are much changed by spin–orbit coupling and by correlation, which are left out, so their figures are only a rough guide.", "The shares of the highest filled and the lowest empty state are means over any states that are degenerate with them. Those within 0.3 eV can differ, since a flatter band nearby can outweigh that state.", "The rest of the states lies in shells that aren't named, such as most elements' outer s, or in no orbital, as between the atoms. Most metals' empty p shells aren't projected on, so their neighbours' counts and shares take in part of that weight.", "The empty d shell of Cs isn't projected on, so the other atoms' shares take in part of that weight.", "The d shells of Ac and Pu are wide enough to take in part of the neighbours' states, so their weight in the filled states can be too high.", "The f shell of Ac is empty in the free atom, so its count is mixed in from other states, and its weight in the filled states depends much on the projection.", "These states are calculated without spin–orbit coupling, which would split Cs 5p.", "The remaining notes are on the crystal's structure and ground state.", "With spin–orbit coupling a gap in r²SCAN+U is usually too narrow, so it needn't be nearer the real one than the gap without.", "r²SCAN+U can choose the wrong magnetic order, or give one to a crystal that really has none."], "caution": "The crystal's structure or ground state is in some doubt; see the notes after the results.", "structure": {"cell": {"a": 9.059}, "sites": [["Cs", "8c", 0.25, 0.25, 0.25], ["Ac", "4a", 0, 0, 0], ["Pu", "4b", 0.5, 0.5, 0.5], ["O", "24e", 0.2771, 0, 0]], "relaxed_in": "r²SCAN+U (U = 1 eV on Pu)", "starting_structure": "a calculated one from the Alexandria database"}, "values": {"filled_shells": {"Cs 5p": {"electrons_per_atom": 5.8, "centre_eV": -6.53, "lower_mark_eV": -6.8, "upper_mark_eV": -5.1}, "Ac 6d": {"electrons_per_atom": 1.1, "centre_eV": -2.66, "lower_mark_eV": -6.6, "upper_mark_eV": -0.7}, "Ac 5f": {"electrons_per_atom": 0.5, "centre_eV": -2.11, "lower_mark_eV": -6.7, "upper_mark_eV": -0.4}, "Pu 6d": {"electrons_per_atom": 1.7, "centre_eV": -2.91, "lower_mark_eV": -5.9, "upper_mark_eV": -2.3}, "Pu 5f": {"electrons_per_atom": 4.7, "centre_eV": -1.78, "lower_mark_eV": -2.6, "upper_mark_eV": -0.9}, "O 2p": {"electrons_per_atom": 4.6, "centre_eV": -1.64, "lower_mark_eV": -3.1, "upper_mark_eV": -0.4}}, "shares_within_0.3_eV_of_the_valence_band_top_percent": {"O 2p": 83, "Pu 5f": 6, "Ac 6d": 1, "Ac 5f": 1, "the rest": 9}, "shares_within_0.3_eV_of_the_conduction_band_bottom_percent": {"Pu 5f": 77, "O 2p": 17, "Ac 6d": 3, "Ac 5f": 1, "the rest": 3}, "shares_of_the_highest_filled_state_percent": {"O 2p": 81, "Pu 5f": 8, "the rest": 11}, "shares_of_the_lowest_empty_state_percent": {"Pu 5f": 77, "O 2p": 15, "Ac 6d": 4, "Ac 5f": 1, "the rest": 3}}, "ground_state": {"method": "r²SCAN+U", "program": "dft", "energy_above_hull_meV_per_atom": 9, "magnetic_order": "antiferromagnetic"}, "notes_on_the_results": {"notes": ["The highest energy at which Cs 5p holds most of the states is −6.25 eV, and the next band begins 2.55 eV above that.", "The remaining notes are on the crystal's structure and ground state.", "The ground state's moments on plutonium are the spins alone, without the orbital moments that spin–orbit coupling brings. The real moments on plutonium, and their order, may be quite different, or they may vanish.", "The electrons with a U may settle in several states, and this is the lowest that a search found in this cell."]}, "run_times": {"this_property": ["r²SCAN+U single point with density of states (20 atoms, 5×5×5 k-mesh, 10×10×10 k-mesh for the density of states, spin-polarised): 41 s on 16 vCPUs (AMD EPYC)."]}}